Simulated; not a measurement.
{"formula": "YAg2BiS4", "space_group": "P2/m", "property": "refractive index and optical absorption", "method": {"name": "r²SCAN with spin–orbit coupling, by independent particles, with the shift that would give HSE06's gap without the coupling, and without excitons, local fields or phonons", "program": "dft", "known_error": "In our tests it missed 15 measured gaps of compounds of Tl, Pb or Bi by 0.4 eV on average, mostly too low, and eight refractive indices were 4% too high."}, "notes": ["Each transition is smeared by 0.1 eV, which limits how well an onset is placed.", "The remaining notes are on the crystal's structure and ground state.", "r²SCAN puts Cu's and Ag's filled d levels too high, so such a compound's gap is typically 0.6 to 1.1 eV too narrow, and can close.", "With spin–orbit coupling a gap in r²SCAN is usually too narrow, so it needn't be nearer the real one than the gap without."], "caution": "Some of these results are doubtful; see the notes after them.", "structure": {"cell": {"a": 6.665, "b": 4.013, "c": 6.997, "beta": 110.72}, "sites": [["Ag", "1a", 0, 0, 0], ["Ag", "1f", 0, 0.5, 0.5], ["Y", "1e", 0.5, 0.5, 0], ["Bi", "1g", 0.5, 0, 0.5], ["S", "2m", 0.2561, 0, 0.756], ["S", "2n", 0.2485, 0.5, 0.2413]], "relaxed_in": "r²SCAN", "starting_structure": "a calculated one from the Alexandria database"}, "values": {"refractive_index_at_long_wavelengths": 3.26, "electronic_permittivity": 10.6, "refractive_index_at_589_nm": 4.63, "refractive_index_at_589_nm_by_polarisation": {"at 6° from a": 4.21, "nearly perpendicular to the ab plane": 4.81, "along b": 4.84}, "birefringence_at_long_wavelengths": 0.245, "birefringence_at_589_nm": 0.627, "abbe_number": null, "onset_of_direct_absorption_at_1_per_μm_eV": 1.94, "onset_above_band_gap_eV": 0.86, "onset_of_direct_absorption_at_10_per_μm_eV": 2.11, "direct_absorption_at_589_nm_per_μm": 9.1, "efficiency_of_an_ideal_solar_cell_0.5_μm_thick_by_direct_absorption_percent": 11.6}, "ground_state": {"method": "r²SCAN", "program": "dft", "energy_above_hull_meV_per_atom": 26, "magnetic_order": "none"}, "notes_on_the_results": {"notes": ["Every transition is moved up by 0.48 eV, which without the coupling would make the least direct gap 2.08 eV, as in HSE06. The coupling narrows r²SCAN's least direct gap by 0.25 eV, to 1.35 eV, which the shift makes 1.83 eV. It narrows r²SCAN's band gap by 0.26 eV, and the same change turns the 1.34 eV in HSE06 into 1.08 eV.", "The absorption at 589 nm is rough: near that height above the edge, a sum on this k-mesh without the coupling is up to 40% off the converged absorption. The absorption that is given below without the coupling is the converged one.", "Some polarisation reaches 1 per μm at 1.89 eV, and at 1.99 eV all of them do, a spread of 0.10 eV. The first polarisation lies at 19° from c and the last at 32° from a, 82° apart.", "Up to 9 eV, the mean ε₂, smoothed, has peaks of 15 at 2.6 eV, 11 at 3.8 eV and 8.9 at 6.2 eV.", "Light of 589 nm lies above the direct gap, so the index there is the real part of a complex one, which we haven't tested and which can change fast with the wavelength. The mean index rises by 0.0178 from 656 to 486 nm, for an Abbe number of 203.9, which doesn't count, since the crystal absorbs at or near those wavelengths.", "Sunlight (AM1.5G) offers 44.6 mA/cm² above the band gap of 1.08 eV, of which a film 500 nm thick on a mirror, with no reflection at its front, absorbs 16.6 by direct transitions. With only the radiative loss of a perfect absorber with that gap, a film's efficiency would be 11.6%. With so indirect a gap a real film also absorbs with a phonon's help, as silicon does, and could be far more efficient.", "Without the coupling, by the same functional and shift, absorption would reach 1 per μm at 2.33 eV, which is 0.99 eV above its band gap of 1.34 eV; the spread between polarisations would be 0.23 eV; at 589 nm the absorption would be 0.16 per μm and the index 3.62; a film's efficiency would be 8.8%."]}, "run_times": {"this_property": ["r²SCAN single point (8 atoms, 54 k-points): 7 s on 4 vCPUs (AMD EPYC).", "HSE06 single point with band energies (8 atoms, 96 k-points, bands at 7 k-points): 25 s on 16 vCPUs (AMD EPYC).", "r²SCAN+SOC single point with band energies (8 atoms, 54 k-points, with a search for the band edges over many further k-points): 10 s on 16 vCPUs (AMD EPYC).", "r²SCAN+SOC single point with independent-particle optics (8 atoms, 378 k-points, 3,024-point k-mesh for the optics, 78 empty bands): 50 min on 16 vCPUs (AMD EPYC).", "r²SCAN single point with independent-particle optics (8 atoms, 378 k-points, 3,024-point k-mesh for the optics, 39 empty bands): 2.1 min on 16 vCPUs (AMD EPYC).", "r²SCAN single point with independent-particle optics (8 atoms, 96 k-points, 39 empty bands): 4.3 min on 4 vCPUs (AMD EPYC).", "Together these used 14 vCPU-hours."]}}